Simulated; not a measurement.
{"formula": "Sc6FeAl2", "space_group": "P-62m", "property": "magnetic moments under pressure", "method": {"name": "r²SCAN, from cells of slightly less and more volume with the shape and atoms relaxed, at 0 K", "program": "dft", "known_error": "In our tests of r²SCAN on three strongly magnetic metals, the net moment's fall with pressure was within 12% of the measured one in two of them, but three times too small in YFe₂, and in 29 crystals whose d ln m/d ln V was 1 or more, another meta-GGA found no magnetic order in half, and typically differed by a factor of two in the rest."}, "notes": ["The remaining notes are on the crystal's structure and ground state.", "r²SCAN puts the magnetic metals Cr, Fe and Co too low in energy beside many of their compounds, so one that has been made can seem unstable, most of all where that element is among its competing phases.", "r²SCAN can give a metal moments that are too large, or that the real one lacks, and can choose the wrong order."], "values": {"log_moment_slope_with_log_volume": 1.58, "hydrostatic_bulk_modulus_GPa": 68.8}, "structure": {"cell": {"a": 7.903, "c": 3.535}, "sites": [["Sc", "3f", 0.3964, 0, 0], ["Sc", "3g", 0.7558, 0, 0.5], ["Fe", "1a", 0, 0, 0], ["Al", "2d", "1/3", "2/3", 0.5]], "relaxed_in": "r²SCAN", "starting_structure": "a calculated one from the Open Quantum Materials Database"}, "ground_state": {"method": "r²SCAN", "program": "dft", "energy_above_hull_meV_per_atom": 73, "magnetic_order": "ferrimagnetic"}, "notes_on_the_results": {"notes": ["With 2% less and more volume (steps of 0.02 in ln V), and the shape and atoms relaxed, in the same magnetic order, the pressure changes by +1.42 and −1.33 GPa, which is a bulk modulus of 68.8 GPa. Each 1% of volume changes a by 0.29% and c by 0.42%.", "The integral of the spin density's size, which is 0.61 μB per atom, changes by −3.42% when squeezed and by +2.91% when stretched, so d ln m/d ln V is 1.58. The net moment changes by −0.052 and +0.030 μB per formula unit."]}, "run_times": {"this_property": ["r²SCAN relaxation in a fixed cell, 5 runs (9 atoms, 686 k-points, spin-polarised): from 23 s to 84 s (both of those: 3 steps) on 16 vCPUs, summing to 4.6 min."]}}